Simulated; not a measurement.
{"subject": "Diffusion of one Cu adatom on Mo(211)", "series": ["Adatoms on Mo(211), in which the adatom changes", "Cu adatoms on metals' bcc (211) faces, in which the substrate's metal changes"], "substrate": "The cell has Mo₈₄ and one adatom, in 10.89 × 13.34 Å at 90°, and is 23.2 Å high. It was cut from the bcc crystal (a = 3.143 Å in r²SCAN+rVV10), with close-packed rows along x, and its lowest 36 atoms are held. The clean slab was relaxed in each semilocal method, also from one random shake, which found nothing lower by over 0.02 eV. No other reconstruction was tried, whatever the real face does.", "method": {"r²SCAN+rVV10": "Plane-wave PAW in the DFT code, with a cutoff of 450 eV (the middle of a smooth one), 3 × 3 k-points centred on Γ, Gaussian smearing of 0.15 eV extrapolated to zero, and a dipole correction. Sites and saddles were run without spin, unless a test of each found a lower magnetic state. Each site and saddle is converged to 0.03 eV/Å on DFT's own forces, and each saddle's DFT curvature along its path is negative or nearly zero, unless a doubt says otherwise. Forces had an SCF tolerance of 1e-6 eV an atom, which is looser than the default. Each energy had the default, and the program's search for lower electronic states. In a magnetic slab that search keeps the order of the slab's moments.", "PBEsol": "Converged in the same way at its own lattice constant (-0.4%), with a cutoff of 420 eV. Its points began at r²SCAN+rVV10's, and it had no search of its own for other sites or paths.", "RPBE": "Converged in the same way at its own lattice constant (+1.0%), with a cutoff of 420 eV. Its points began at r²SCAN+rVV10's, and it had no search of its own for other sites or paths.", "search": "The learned potential PET-MAD-S v1.6.0, corrected to this case's 25 r²SCAN+rVV10 points, proposed the structures. From 9 unlike places it found 1 site and traced 2 paths between sites, and 2 exchanges with one surface atom, of which DFT followed the lowest if it came within about 0.6 eV of the hops. Every energy here is DFT's, but which sites a saddle joins, and the stability of each point in other directions, rest on that corrected potential.", "left_out": "The energies have no zero-point or thermal part, and no spin–orbit coupling. The cell is neutral, and the surface has no defects but those named."}, "known_errors": ["Against 87 measured barriers on flat faces, mostly of metals, r²SCAN+rVV10's median error is 26% (0.08 eV), more often too high than too low, which misses our mark of 20%. Between cases that share an adatom or a substrate and differ by over 0.1 eV, it has the right order in 169 of 186 pairs, with a mean error of 47% of the mean difference. The measurements have errors too, and those of different laboratories sometimes differ severalfold. On the 67 that all three have, the median errors are 25% in r²SCAN+rVV10, 26% in PBEsol and 19% in RPBE.", "Against 26 measured adsorption energies of metal atoms, nearly all on metals, r²SCAN+rVV10's median error is 26% (0.53 eV; always guessing the measured median gives 15%), and it binds too strongly in 21. That misses our mark of 10%.", "A harder search from other starts, begun on another potential, was made for 24 random cases of this sort. It changed none of 31 barriers by over 0.03 eV, and 2 more had a value in only one of the searches. Rearranged structures are only met by chance, and it met one over 0.1 eV below the usual search's lowest in 1 of those cases. In one its lowest site was 1.6 eV (20%) higher.", "In 15 random cases on flat metals, two more layers with a finer k-mesh and more vacuum changed barriers by a mean of 0.01 eV (2% of their mean size) and at most 0.03 eV, and adsorption energies by a mean of 0.04 eV (1% or less of their mean size) and at most 0.14 eV. In 1 case the larger cell gave no barrier. In one more the two cells' lowest sites were unlike structures, 2.8 eV apart.", "In 11 random cases on flat metals, a wider cell changed barriers by a mean of 0.01 eV (3% of their mean size) and at most 0.07 eV, and adsorption energies by a mean of 0.04 eV (1% of their mean size) and at most 0.11 eV. In one more the two cells' lowest sites were unlike structures, 1.1 eV apart."], "meanings": "An adsorption energy is from the clean slab and the free atom, and is negative where the atom binds. A barrier for hopping is the highest saddle on the lowest route that was found from the adatom's lowest site to a copy of it, less that site's energy. A structure counts as rearranged, and not as a site, if an atom of the slab has left its place, or if the adatom lies over 2 Å below where it would touch the slab from above (by covalent radii). In an exchange the adatom takes a surface atom's place, and that atom becomes the adatom. Its barrier also counts from the lowest site.", "doubts": ["Some of these results are doubtful; see the notes after them."], "energies_eV": {"barrier for hopping, in the easiest direction": {"r²SCAN+rVV10": 0.349, "PBEsol": 0.324, "RPBE": 0.266}, "barrier for hopping, in any other direction": {"r²SCAN+rVV10": 1.128, "PBEsol": 1.113, "RPBE": 0.838}, "barrier for exchange with a surface atom": {"r²SCAN+rVV10": 1.732, "PBEsol": 1.655, "RPBE": 1.542}, "adsorption energy": {"r²SCAN+rVV10": -4.184, "PBEsol": -4.171, "RPBE": -3.255}}, "agreement_between_methods": ["The barrier for hopping spans 0.083 eV among these 3 methods, or 27% of their mean size.", "The adsorption energy spans 0.929 eV among these 3 methods, or 24% of their mean size.", "Of the easiest hop and exchange, the easiest hop is lower in r²SCAN+rVV10, PBEsol and RPBE.", "They agree on the sign of each energy that more than one of them gives."], "rates_per_second": {"about": "At 25, 100, 250 and 400 °C, for crossing one copy of that saddle from the site that its barrier counts from, by transition-state theory with no tunnelling or recrossing. Every method takes r²SCAN+rVV10's prefactors, which treat the adatom alone, on a held slab, as a quantum harmonic oscillator. The prefactors haven't been checked against measurements, and an error of 0.1 eV in a barrier changes a rate 49-fold at 25 °C and 5.6-fold at 400 °C.", "hopping, in the easiest direction": {"prefactor": "2.4e12, 2.4e12, 2.4e12, 2.4e12 (from vibrations of 2.4, 3.5 and 5.2 THz at the site, and 3.5 and 5.3 THz across the saddle)", "r²SCAN+rVV10": "3.0e6, 4.6e7, 1.0e9, 5.8e9", "PBEsol": "8.0e6, 1.0e8, 1.8e9, 9.0e9", "RPBE": "7.6e7, 6.1e8, 6.5e9, 2.4e10", "fastest_over_slowest": "25, 13, 6.3, 4.2"}, "hopping, in any other direction": {"prefactor": "2.9e12, 2.9e12, 2.9e12, 2.9e12 (from vibrations of 2.4, 3.5 and 5.2 THz at the site, and 2.9 and 5.3 THz across the saddle)", "r²SCAN+rVV10": "2.5e-7, 1.7e-3, 3.9e1, 1.0e4", "PBEsol": "4.4e-7, 2.7e-3, 5.4e1, 1.3e4", "RPBE": "2.0e-2, 1.4e1, 2.4e4, 1.5e6", "fastest_over_slowest": "8.0e4, 8.3e3, 6.2e2, 1.5e2"}, "exchange with a surface atom": {"prefactor": "2.4e12, 2.4e12, 2.4e12, 2.4e12 (assumed to be that for hopping in the easiest direction, so these rates may be tenfold off or more)", "r²SCAN+rVV10": "1.3e-17, 9.7e-12, 4.9e-5, 2.6e-1", "PBEsol": "2.5e-16, 1.1e-10, 2.7e-4, 9.7e-1", "RPBE": "2.1e-14, 3.6e-9, 3.3e-3, 6.8e0", "fastest_over_slowest": "1.6e3, 3.7e2, 68, 26"}}, "routes_in_r²SCAN+rVV10": {"barrier for hopping, in the easiest direction": "The route runs along the close-packed rows. On the corrected potential the route has 1 move, of 2.7 Å, and advances by (2.7, 0.0) Å.", "barrier for hopping, in any other direction": "The route runs across the close-packed rows. On the corrected potential the route has 1 move, of 4.5 Å, and advances by (0.0, 4.5) Å.", "barrier for exchange with a surface atom": "On the corrected potential the Mo atom that is pushed out ends 5.1 Å from where the adatom was, across the close-packed rows."}, "sites_and_saddles_in_r²SCAN+rVV10": {"lowest site": {"nearest_neighbours_A": "1 Mo at 2.47, 1 Mo at 2.65, 1 Mo at 2.66, 1 Mo at 2.81", "height_over_the_clean_slab's_outermost_atom_A": 1.13, "most_displaced_atom_of_the_slab": "Mo, by 0.06 Å", "adatom's_Bader_charge_e": -0.36, "adatom's_Hirshfeld_moment_muB": 0.01, "cell's_moment_muB": 0.39, "change_in_the_work_function_eV": 0.05, "atoms_around_the_adatom_A": "Cu 0.00 0.00 0.00; Mo 0.99 0.00 -2.27; Mo -0.84 -2.26 -1.11; Mo -0.84 2.26 -1.11; Mo -1.77 0.00 -2.18; Mo 1.87 -2.18 -1.11; Mo 1.87 2.18 -1.11; Mo 0.00 -2.23 -3.49; Mo 0.00 2.23 -3.49"}, "saddle of the hop in the easiest direction": {"energy_over_the_lowest_site_eV": 0.349, "nearest_neighbours_A": "1 Mo at 2.49, 2 Mo at 2.63", "height_over_the_clean_slab's_outermost_atom_A": 1.28, "most_displaced_atom_of_the_slab": "Mo, by 0.06 Å", "adatom's_Bader_charge_e": -0.28, "adatom's_Hirshfeld_moment_muB": 0.01, "cell's_moment_muB": 0.31, "change_in_the_work_function_eV": 0.03, "adatom's_rough_share_of_the_motion_along_the_path": 0.97, "atoms_around_the_adatom_A": "Cu 0.00 0.00 0.00; Mo -0.58 0.00 -2.42; Mo 0.40 2.25 -1.29; Mo 0.40 -2.26 -1.29; Mo 2.17 0.00 -2.35; Mo -2.29 -2.20 -1.26; Mo -2.29 2.20 -1.26; Mo 3.09 2.22 -1.26; Mo 3.09 -2.22 -1.26; Mo -3.28 0.00 -2.37"}, "saddle of the hop in another direction": {"energy_over_the_lowest_site_eV": 1.128, "nearest_neighbours_A": "1 Mo at 2.51, 1 Mo at 2.52", "height_over_the_clean_slab's_outermost_atom_A": 2.14, "most_displaced_atom_of_the_slab": "Mo, by 0.06 Å", "adatom's_Bader_charge_e": -0.28, "adatom's_Hirshfeld_moment_muB": 0.0, "cell's_moment_muB": 0.27, "change_in_the_work_function_eV": -0.09, "adatom's_rough_share_of_the_motion_along_the_path": 0.99, "atoms_around_the_adatom_A": "Cu 0.00 0.00 0.00; Mo 1.38 0.00 -2.09; Mo -1.37 0.00 -2.11; Mo 0.41 -2.21 -3.23; Mo 0.41 2.22 -3.23; Mo -0.54 0.00 -4.51; Mo 4.02 0.00 -2.12; Mo -2.31 -2.23 -3.23; Mo -2.31 2.23 -3.23; Mo -4.06 0.00 -2.13"}, "saddle of the exchange": {"energy_over_the_lowest_site_eV": 1.732, "nearest_neighbours_A": "1 Mo at 2.51, 1 Mo at 2.53, 1 Mo at 2.57, 1 Mo at 2.79", "height_over_the_clean_slab's_outermost_atom_A": 0.66, "most_displaced_atom_of_the_slab": "Mo, by 1.57 Å, with its neighbours 1 Mo at 2.39, 1 Mo at 2.40, 1 Cu at 2.53, 1 Mo at 2.81 Å", "adatom's_Bader_charge_e": -0.41, "adatom's_Hirshfeld_moment_muB": 0.01, "cell's_moment_muB": 0.72, "change_in_the_work_function_eV": 0.02, "adatom's_rough_share_of_the_motion_along_the_path": 0.41, "atoms_around_the_adatom_A": "Cu 0.00 0.00 0.00; Mo -1.29 1.16 -1.81; Mo 0.16 -2.53 -0.07; Mo 1.54 1.09 -1.76; Mo 2.50 -1.07 -0.64; Mo -2.76 -1.10 -0.73; Mo 0.55 -1.14 -2.95; Mo -0.24 3.29 -0.66; Mo -2.14 -1.11 -3.06; Mo -1.27 -3.37 -1.79; Mo 1.59 -3.37 -1.81; Mo 2.47 3.31 -0.66"}, "end of the exchange": {"nearest_neighbours_A": "1 Mo at 2.56, 1 Mo at 2.66, 1 Mo at 2.69, 1 Mo at 2.72, 1 Mo at 2.77, 2 Mo at 2.99, 1 Mo at 3.00, 1 Mo at 3.01", "height_over_the_clean_slab's_outermost_atom_A": -0.0, "most_displaced_atom_of_the_slab": "Mo, by 3.00 Å, with its neighbours 1 Mo at 2.36, 1 Mo at 2.55, 1 Mo at 2.60 Å", "place": "in the place of the atom that it pushed out", "adatom's_Bader_charge_e": -0.4, "adatom's_Hirshfeld_moment_muB": 0.0, "cell's_moment_muB": 0.74, "change_in_the_work_function_eV": -0.06, "atoms_around_the_adatom_A": "Cu 0.00 0.00 0.00; Mo 0.84 0.01 -2.42; Mo -0.93 -2.22 -1.14; Mo -0.98 2.26 -1.07; Mo -2.72 -0.03 0.03; Mo 2.77 0.03 -0.02; Mo -1.78 -2.16 1.06; Mo 1.78 -2.15 -1.09; Mo -1.86 0.03 -2.35; Mo 1.75 2.19 -1.09"}}, "clean_surface": {"work_function_eV": {"r²SCAN+rVV10": 4.17, "PBEsol": 4.17, "RPBE": 3.91}, "top_layer's_d_band_centre_from_the_Fermi_level_eV": {"r²SCAN+rVV10": {"Mo": -0.21}}, "largest_Hirshfeld_moment_of_an_atom_muB": {"r²SCAN+rVV10": 0.22, "PBEsol": 0.0, "RPBE": 0.0}}, "free_atom": {"moment_muB": {"r²SCAN+rVV10": 1.0, "PBEsol": 1.0, "RPBE": 1.0}}, "notes_on_the_results": {"doubts": ["The clean slab is magnetic in r²SCAN+rVV10 (up to 0.22 μB on an atom), but not in PBEsol and RPBE. That magnetism may be an error of the functional, which its values then carry."]}, "run_times": ["r²SCAN+rVV10 relaxation of a bulk metal in the DFT code (1 atoms): 9 s on 8 vCPUs (AMD EPYC).", "r²SCAN+rVV10 relaxation of a clean slab (84 atoms): 2,131 s on 16 vCPUs (AMD EPYC).", "search for sites and paths on the learned potential PET-MAD-S v1.6.0 (85 atoms): 155 s on 8 vCPUs (Intel Xeon).", "r²SCAN+rVV10 single points that steer the search in the DFT code, 3 runs (85 atoms): 283 to 1,144 s each on 16 vCPUs (Intel Xeon).", "search for sites and paths on the learned potential PET-MAD-S v1.6.0, corrected to the DFT points so far, 4 runs (85 atoms): 132 to 370 s each on 8 vCPUs (AMD EPYC, Intel Xeon).", "r²SCAN+rVV10 points that settle a minimum, and its search for lower states, in the DFT code (85 atoms): 7,211 s on 16 vCPUs (AMD EPYC).", "r²SCAN+rVV10 points that settle a saddle, and its search for lower states, in the DFT code, 2 runs (85 atoms): 189 to 259 s each on one H100.", "r²SCAN+rVV10 points that settle a saddle, and its search for lower states, in the DFT code (85 atoms): 9,270 s on 16 vCPUs (Intel Xeon).", "r²SCAN+rVV10 points that settle a minimum, and its search for lower states, in the DFT code (85 atoms): 137 s on one H100.", "r²SCAN+rVV10 single point of a clean slab, with the search for lower states, in the DFT code (84 atoms): 2,612 s on 16 vCPUs (AMD EPYC).", "r²SCAN+rVV10 states of a free atom in the DFT code (1 atoms): 31 s on 8 vCPUs (AMD EPYC).", "r²SCAN+rVV10 single points for the adatom's vibrations in the DFT code, 2 runs (85 atoms): 1,333 to 2,004 s each on 16 vCPUs (AMD EPYC, Intel Xeon 6975P-C).", "r²SCAN+rVV10 single points for the adatom's vibrations in the DFT code (85 atoms): 71 s on one H100.", "PBEsol relaxation of a bulk metal in the DFT code (1 atoms): 7 s on 8 vCPUs (AMD EPYC).", "PBEsol relaxation of a clean slab, 2 runs (84 atoms): 53 to 301 s each on 16 vCPUs (AMD EPYC).", "PBEsol single point of a clean slab, with the search for lower states, in the DFT code (84 atoms): 290 s on 16 vCPUs (AMD EPYC).", "PBEsol states of a free atom in the DFT code (1 atoms): 11 s on 8 vCPUs (AMD EPYC).", "PBEsol points that settle a minimum, and its search for lower states, in the DFT code (85 atoms): 483 s on 16 vCPUs (AMD EPYC).", "PBEsol points that settle a saddle, and its search for lower states, in the DFT code, 2 runs (85 atoms): 41 to 57 s each on one H100.", "PBEsol points that settle a saddle, and its search for lower states, in the DFT code (85 atoms): 386 s on 16 vCPUs (AMD EPYC).", "RPBE relaxation of a bulk metal in the DFT code (1 atoms): 7 s on 8 vCPUs (AMD EPYC).", "RPBE relaxation of a clean slab, 2 runs (84 atoms): 43 to 375 s each on 16 vCPUs (AMD EPYC).", "RPBE single point of a clean slab, with the search for lower states, in the DFT code (84 atoms): 322 s on 16 vCPUs (AMD EPYC).", "RPBE states of a free atom in the DFT code (1 atoms): 11 s on 8 vCPUs (AMD EPYC).", "RPBE points that settle a minimum, and its search for lower states, in the DFT code (85 atoms): 1,299 s on 16 vCPUs (Intel Xeon).", "RPBE points that settle a saddle, and its search for lower states, in the DFT code, 2 runs (85 atoms): 46 to 52 s each on one H100.", "RPBE points that settle a saddle, and its search for lower states, in the DFT code (85 atoms): 380 s on 16 vCPUs (AMD EPYC)."]}